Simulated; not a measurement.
{"formula": "Nd3Os4Ge13", "space_group": "Pm-3n", "property": "electric field gradients and quadrupole couplings", "method": {"name": "r²SCAN", "program": "our DFT code", "known_error": "These runs use's own PAW data, which differ from the ground state's."}, "notes": ["The gradients are for atoms at rest. Vzz is the tensor's principal value of largest size. A coupling is the size of eQVzz/h, for the isotope's tabulated quadrupole moment Q (Stone, IAEA, INDC(NDS)-0833, 2021). A site's number counts its element's sites in the structure's order.", "Spin–orbit coupling is left out, which can move the gradients at and beside Os. In our tests it moved some heavy elements' by next to nothing, and Bi's in Bi₂Se₃ by over half.", "We haven't compared a gradient at Os with measurement, so the known error doesn't cover it.", "In our tests on five metals of lanthanides with 4f in the core, each relaxed in both codes, our DFT code's and VASP's gradients at atoms other than the lanthanide and Pt differed by up to a quarter, and small ones and their asymmetries by more.", "Any hyperfine field from the 4f moments of Nd is left out.", "The remaining notes are on the crystal's structure and ground state.", "Nd is calculated as trivalent, with its 4f electrons held in the core, so their moment and levels are left out. Its PAW file is pslibrary's, regenerated with an added f projector that was set by agreement with VASP.", "The ground state's values with spin–orbit coupling are our DFT code's without it, plus the changes that VASP finds in r²SCAN, since our DFT code can't add it with our PAW files that hold 4f electrons in the core."], "values": {"sites": {"Nd": {"Vzz_1e21_V_per_m2": null}, "Os": {"Vzz_1e21_V_per_m2": 5.51, "asymmetry": 0.0, "Vzz_axis": "along ⟨111⟩", "isotope": "189Os", "quadrupole_coupling_size_MHz": 115, "highest_NQR_line_MHz": 57.3}, "Ge1": {"Vzz_1e21_V_per_m2": 0.0}, "Ge2": {"Vzz_1e21_V_per_m2": 19.6, "asymmetry": 0.74, "isotope": "73Ge", "quadrupole_coupling_size_MHz": 92.9, "highest_NQR_line_MHz": 14.8}}}, "structure": {"cell": {"a": 9.124}, "sites": [["Nd", "6c", 0.25, 0, 0.5], ["Os", "8e", 0.25, 0.25, 0.25], ["Ge", "2a", 0, 0, 0], ["Ge", "24k", 0, 0.1443, 0.291]], "relaxed_in": "r²SCAN", "starting_structure": "a calculated one from the Materials Project"}, "ground_state": {"method": "r²SCAN", "program": "our DFT code", "energy_above_hull_meV_per_atom": 66, "magnetic_order_without_4f_moments": "none"}, "notes_on_the_results": {"notes": ["In 10²¹ V/m², Vzz comes out as +18.0 (asymmetry 0.00) at Nd. That isn't given as a value, since the 4f electrons are frozen as a round shell, which leaves out their own gradient.", "Among the atoms of Os, Vzz lies along 4 different directions.", "By Löwdin's projections in our DFT code, Os's d orbitals hold 7.21 electrons, and dxy + dx²−y² − (dxz + dyz)/2 − dz² is +0.18, with z along the axis of Vzz. These counts move charge from anions to cations, so they compare only between sites with like neighbours, and to about 0.03 electron. A positive imbalance makes Vzz more positive, but uneven p orbitals, which aren't counted, often outweigh it.", "At Ge2, a coarser mesh of k-points may change the gradient by up to a quarter, or by 0.04 × 10²¹ V/m² where it is small."]}, "run_times": {"this_property": ["Our DFT code, r²SCAN single point with electric field gradients (40 atoms, 128 k-points): 3.4 min on 4 vCPUs (Intel Xeon).", "Our DFT code, r²SCAN single point with electric field gradients on a coarser k-mesh as a check (40 atoms, 5×5×5 k-mesh): 93 s on 4 vCPUs (Intel Xeon).", "Our DFT code, r²SCAN single point (40 atoms, 128 k-points): 67 s on 16 vCPUs (Intel Xeon).", "Together these used 38 vCPU-minutes."]}}